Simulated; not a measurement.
{"formula": "TaV3Mo6", "space_group": "P-1", "property": "Bader charges", "method": {"name": "r²SCAN, with Bader's analysis of the density", "program": "our DFT code", "known_error": "In our tests on over 100 crystals, our DFT code's and VASP's mean charges of an element differed by 0.01 e in the median, and by about 0.3 e at most, in perchlorates, where our DFT code's match a calculation with all the electrons."}, "notes": ["Sites are numbered by element in the order of the structure's list, and are given only where an element's atoms differ by 0.05 e or more.", "A Bader charge is not an oxidation state: in a salt it's usually smaller, and in an alloy it also counts how the atoms share the space.", "Our own script averages the atoms' charges, and gives any maximum of the density on a bond between two like atoms of a non-metal or metalloid to those atoms.", "Electrons between the atoms, as in an electride, count as an atom's unless the density has a maximum there.", "The values leave out spin–orbit coupling."], "structure": {"cell": {"a": 2.737, "b": 8.755, "c": 12.648, "alpha": 89.62, "beta": 85.76, "gamma": 89.74}, "sites": [["Ta", "2i", 0.1494, 0.1312, 0.0528], ["V", "2i", 0.2533, 0.3756, 0.7477], ["V", "2i", 0.3475, 0.1245, 0.4504], ["V", "2i", 0.445, 0.383, 0.1534], ["Mo", "2i", 0.0445, 0.3783, 0.3499], ["Mo", "2i", 0.0485, 0.8761, 0.3547], ["Mo", "2i", 0.1514, 0.6195, 0.0535], ["Mo", "2i", 0.2565, 0.8702, 0.7445], ["Mo", "2i", 0.346, 0.6276, 0.4503], ["Mo", "2i", 0.4447, 0.8707, 0.1557]], "relaxed_in": "r²SCAN", "starting_structure": "a calculated one from the Alexandria database"}, "values": {"mean_charges_e": {"Ta": 0.27, "V": 0.58, "Mo": -0.33}, "charges_of_unlike_sites_e": {"V1": 0.59, "V2": 0.6, "V3": 0.55, "Mo1": -0.37, "Mo2": -0.37, "Mo3": -0.45, "Mo4": -0.32, "Mo5": -0.23, "Mo6": -0.27}, "mean_basin_volumes_Å3": {"Ta": 15.9, "V": 11.5, "Mo": 16.8}}, "ground_state": {"method": "r²SCAN", "program": "our DFT code", "energy_above_hull_meV_per_atom": 58, "magnetic_order": "none"}, "run_times": {"this_property": ["Our DFT code, r²SCAN single point with Bader charges (20 atoms, 288 k-points): 79 s on 16 vCPUs (Intel Xeon)."]}}